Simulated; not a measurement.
{"formula": "EuWO4", "space_group": "I4_1/a", "property": "magnetic ordering temperature, exchange couplings and magnons", "method": {"name": "r²SCAN+U (U = 5.4 eV on Eu) linear response, with a classical Monte Carlo", "program": "The DFT code and UppASD 6.0.2", "known_error": "It gave 0.5 to 2.9 times the measured one, and came within a quarter for none."}, "notes": ["The spins are turned slightly, with all the electrons free to relax, and the energy is mapped on E = −Σ J e·e over pairs of unit vectors, so a positive J favours parallel spins.", "The Curie–Weiss temperature is much rougher than an ordering temperature, and can have the wrong sign where couplings compete.", "A coupling's neighbours are the number of such pairs that an atom of its first site has, on average.", "With the same couplings, quantum spins S would have mean-field and Curie–Weiss temperatures (S + 1)/S times as large as these classical ones.", "The model leaves out the spins' dipolar energy, which matters where they order at a few kelvin.", "With a U the couplings and magnons may still be too strong. Classical spins order too low, which can hide that in the temperature.", "The values leave out spin–orbit coupling.", "The remaining notes are on the crystal's structure and ground state.", "r²SCAN can make the volume of a compound of divalent Eu 5% too small.", "r²SCAN puts europium's filled 4f states too high, so the real gap may be much wider than r²SCAN's.", "The ground state's two gaps alone don't show whether spin–orbit coupling has inverted the bands.", "With spin–orbit coupling a gap in r²SCAN is usually too narrow, unless the bands are inverted, so it needn't be nearer the real one than the gap without.", "r²SCAN can choose the wrong magnetic order, or give one to a crystal that really has none."], "caution": "The crystal's structure or ground state is in some doubt; see the notes after the results.", "structure": {"origin_choice": 2, "cell": {"a": 5.38, "c": 11.735}, "sites": [["Eu", "4a", 0, 0.25, 0.125], ["W", "4b", 0, 0.25, 0.625], ["O", "16f", 0.147, 0.012, 0.7085]], "relaxed_in": "r²SCAN", "starting_structure": "a calculated one from the Open Quantum Materials Database"}, "values": {"curie_temperature_K": 2.5, "mean_field_temperature_K": 3.3, "curie_weiss_temperature_K": 3.3, "model_keeps_the_order": true, "magnon_bandwidth_meV": 0.39, "spin_wave_stiffness_meV_Å2": 0.96, "exchange_stiffness_pJ_per_m": 0.03, "mean_spins_with_what_they_induce_μB": {"Eu": 7.0}, "chief_couplings": [{"pair": "Eu–Eu", "distance_Å": 3.98, "neighbours": 4, "J_meV": 0.15}, {"pair": "Eu–Eu", "distance_Å": 5.38, "neighbours": 4, "J_meV": 0.01}, {"pair": "Eu–Eu", "distance_Å": 6.69, "neighbours": 8, "J_meV": 0.01}, {"pair": "Eu–Eu", "distance_Å": 7.61, "neighbours": 4, "J_meV": 0.01}]}, "ground_state": {"method": "r²SCAN", "program": "dft", "energy_above_hull_meV_per_atom": 0, "magnetic_order": "ferromagnetic"}, "notes_on_the_results": {"notes": ["Europium's couplings are weak, so they can be sensitive to the PAW data, to the U, and to the orbitals on which that acts, which here are orthogonalised pseudo-atomic ones.", "In this calculation it is an insulator.", "All of one atom's couplings add up to: Eu +0.84 meV. The model fades them out between 7 and 14 Å, and each sum is of the faded ones, though the chief couplings are given whole.", "In the model this order is stable against every small turn, so no spiral, canting or other order lies lower.", "The magnons are from linear spin-wave theory without anisotropy. Their stiffness is the geometric mean of three principal values that run from 0.90 to 1.1 meV Å².", "The response is on a k-mesh of 128 points, with a smearing of 0.05 eV.", "The remaining notes are on the crystal's structure and ground state.", "Learned potentials relaxed some other structures of this formula and put them higher, and DFT didn't calculate them, so one may still be lower."]}, "run_times": {"this_property": ["r²SCAN+U single point (12 atoms, 5×5×5 k-mesh, spin-polarised, light settings): 30 s on 4 vCPUs (Intel Xeon).", "r²SCAN+U single point with exchange couplings (12 atoms, 128 k-points, spin-polarised): 3.4 min on 4 vCPUs (Intel Xeon).", "UppASD, classical Heisenberg Monte Carlo temperature scan with the model's ground state and spin waves (2 spins and 138 couplings per cell, supercells of some thousands of spins): 82 s on 2 vCPUs (Intel Xeon).", "Together these used 18 vCPU-minutes."]}}